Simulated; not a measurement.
{"formula": "LaInO3", "space_group": "Imma", "property": "refractive index and optical absorption", "method": {"name": "r²SCAN by independent particles, moved to HSE06's gap, without excitons, local fields, phonons or spin–orbit coupling", "program": "dft", "known_error": "In our tests on 54 crystals with direct gaps over 1.2 eV, it missed the refractive index measured below the gap by 3% on average, while Abbe numbers were about a quarter too high, and absorption near the edge was often only half the measured."}, "notes": ["r²SCAN misplaces the f levels of La, so the transitions from or to them are unreliable.", "The remaining notes are on the crystal's structure and ground state.", "The gap in r²SCAN is typically 20 to 30% too narrow, by our tests."], "values": {"refractive_index_at_long_wavelengths": 2.05, "electronic_permittivity": 4.19, "refractive_index_at_589_nm": 2.09, "refractive_index_at_589_nm_by_polarisation": {"along a": 2.07, "along b": 2.06, "along c": 2.14}, "birefringence_at_long_wavelengths": 0.07, "birefringence_at_589_nm": 0.074, "abbe_number": 34, "onset_of_direct_absorption_at_1_per_μm_eV": 4.67, "onset_above_band_gap_eV": 0.45, "onset_of_direct_absorption_at_10_per_μm_eV": 5.35, "direct_absorption_at_589_nm_per_μm": 0, "efficiency_of_an_ideal_solar_cell_0.5_μm_thick_by_direct_absorption_percent": 0.0}, "structure": {"cell": {"a": 5.817, "b": 8.357, "c": 5.814}, "sites": [["La", "4e", 0, 0.25, 0.4788], ["In", "4a", 0, 0, 0], ["O", "4e", 0, 0.25, 0.8807], ["O", "8g", 0.25, 0.0697, 0.25]], "relaxed_in": "r²SCAN", "starting_structure": "a calculated one from the Alexandria database"}, "ground_state": {"method": "r²SCAN", "program": "dft", "energy_above_hull_meV_per_atom": 31, "magnetic_order": "none"}, "notes_on_the_results": {"notes": ["Every transition is moved up by 0.84 eV, which makes the least direct gap 4.25 eV, as in HSE06. The band gap in HSE06 is 4.23 eV, and without phonons nothing is absorbed between the two.", "The transition across r²SCAN's least direct gap, at Γ, is forbidden or nearly so: its Kane energy 2|p|²/m is under 0.01 eV. The first transition at that point whose mean Kane energy is 1 eV or more lies 0.37 eV higher.", "Direct absorption that is under 1 per μm, but can still matter in a thick piece, begins at the least direct gap of 4.25 eV.", "Some polarisation reaches 1 per μm at 4.63 eV, and at 4.98 eV all of them do, a spread of 0.35 eV. By axis, it is first reached at 4.63 eV along a, 4.98 eV along b and 4.90 eV along c.", "Up to 11 eV, the mean ε₂, smoothed, has peaks of 5.1 at 6.8 eV and 5.8 at 8.4 eV.", "The onsets share the error of HSE06's gap. In our tests on crystals other than halides to which it gave 4 to 6 eV, HSE06 missed 14 measured band gaps by 0.4 eV on average, nearly always too narrow, and 28 edges of absorption by as much, either way.", "The remaining notes are on the crystal's structure and ground state.", "The crystal lies 31 meV per atom above another structure of this formula, a measured one (COD 2013696) in space group Pnma."]}, "run_times": {"this_property": ["HSE06 single point with band energies (10 atoms, 48 k-points, bands at 3 k-points): 12 s on 16 vCPUs (AMD EPYC).", "r²SCAN single point with independent-particle optics, 2 runs (10 atoms, 5×5×5 k-mesh): 9 s (1 k-point for the optics, 41 empty bands) and 2.2 min (55 empty bands) on 4 vCPUs (AMD EPYC).", "Together these used 13 vCPU-minutes."]}}